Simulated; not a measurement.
{"formula": "Ca2MnPd9", "space_group": "P4/mmm", "property": "Bader charges", "method": {"name": "r²SCAN, with Bader's analysis of the density", "program": "our DFT code", "known_error": "In our tests on over 100 crystals, our DFT code's and VASP's mean charges of an element differed by 0.01 e in the median, and by about 0.3 e at most, in perchlorates, where our DFT code's match a calculation with all the electrons."}, "notes": ["Sites are numbered by element in the order of the structure's list, and are given only where an element's atoms differ by 0.05 e or more.", "A Bader charge is not an oxidation state: in a salt it's usually smaller, and in an alloy it also counts how the atoms share the space.", "Our own script averages the atoms' charges, and gives any maximum of the density on a bond between two like atoms of a non-metal or metalloid to those atoms.", "Electrons between the atoms, as in an electride, count as an atom's unless the density has a maximum there.", "The remaining notes are on the crystal's structure and ground state.", "r²SCAN can give a metal moments that are too large, or that the real one lacks, and can choose the wrong order."], "structure": {"cell": {"a": 4.035, "c": 12.049}, "sites": [["Ca", "2g", 0, 0, 0.3281], ["Mn", "1a", 0, 0, 0], ["Pd", "1c", 0.5, 0.5, 0], ["Pd", "2e", 0, 0.5, 0.5], ["Pd", "2h", 0.5, 0.5, 0.3271], ["Pd", "4i", 0, 0.5, 0.1526]], "relaxed_in": "r²SCAN", "starting_structure": "a calculated one from the Alexandria database"}, "values": {"mean_charges_e": {"Ca": 1.33, "Mn": 0.99, "Pd": -0.41}, "charges_of_unlike_sites_e": {"Pd1": -0.25, "Pd2": -0.44, "Pd3": -0.47, "Pd4": -0.39}, "mean_basin_volumes_Å3": {"Ca": 11.3, "Mn": 10.9, "Pd": 18.1}}, "ground_state": {"method": "r²SCAN", "program": "our DFT code", "energy_above_hull_meV_per_atom": 44, "magnetic_order": "ferromagnetic"}, "run_times": {"this_property": ["Our DFT code, r²SCAN single point with Bader charges (12 atoms, 512 k-points, spin-polarised): 30 s on 16 vCPUs (AMD EPYC)."]}}